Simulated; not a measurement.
{"property": "binding energies and charge levels of a defect pair", "host": "silicon", "formula": "Si", "space_group": "Fd-3m", "defect": "Ga on a site of Si next to Sb on a site of Si", "symbol": "Ga_Si–Sb_Si", "method": "The defects' values and the gaps are calculated by DFT, and not measured. The main ones are the hybrid HSE06's, with r²SCAN's beside them where those were obtained. The program is the DFT code, a plane-wave PAW code, at 420 eV, with one mean-value k-point in each supercell. In every functional the cell is held at r²SCAN's lattice, and the host's sites and the distances between them are r²SCAN's. At each charge r²SCAN relaxed many starts in the small cell (sites, bonds made or broken, spins and random moves), and the best of those in the main cell. HSE06 then relaxed the best few at the charges that might be stable, with further starts where a carrier might settle on one atom. In the main cell the lowest states' energies add r²SCAN's change from that k-point to a 2×2×2 mesh. Charged cells have Kumagai and Oba's correction (Phys. Rev. B 89, 195205), by our own code, with the static permittivity. Band edges are the perfect crystal's in the same functional, a hybrid's from a coarse mesh plus r²SCAN's change to a fine one, and they aren't shifted to the measured gap. As a check of the size, r²SCAN's lowest structures were relaxed again in the large cell. There is no spin–orbit coupling, dispersion term or vibrational energy. Each run's spin is collinear and fixed. Open shells with no net spin were tried only on dangling bonds in a covalent crystal, or where some moments had turned over by themselves. Holes on separate anions were mostly tried only with parallel spins, so their net spin is undecided.", "known_error": "Against 60 measured levels of pairs, most of them in Si and none a deep one in an oxide, this method's HSE06 missed by 0.09 eV on average and by at most 0.42, so close levels or spins may be in the wrong order, and 14 of the 60 came out metastable or at or beyond a band's edge. Against 18 measured binding energies HSE06 missed by 0.21 eV on average and by at most 0.74, nearly always binding too strongly. Other functionals' values weren't checked against measurements. Levels in wide-gap oxides and nitrides are probably less sure, since they move with the share of exact exchange. The large cell moved about 95% of r²SCAN's levels and bindings by 0.09 eV or less, though it tends to move a layered host's further. Searching 61 defects again, with three times the random moves, found a lower state in HSE06 for 5 of them, by 0.2 to 0.5 eV, and at 7 of 183 stable charges.", "definitions": "The two parts are nearest neighbours of their kinds of site, and an interstitial lies beside its partner or on an atom beside it. A binding energy is the separate parts' energy less the pair's, so it's positive where they attract. At a fixed charge the parts share it in the cheapest way that their counted states allow, which may leave a hole (h⁺) or an electron (e⁻) to the crystal. At a given Fermi level each has its own stable charge, and electrons come and go at that level. A neutral defect is the lowest of its neutral state and its charged ones with their carriers given to the crystal, at the band's edge or self-trapped. Each charge has the lowest sites, shape and spin that were found for it, so a level may join states on unlike sites. Levels are thermodynamic. Stable charges, structures and unlabelled values are HSE06's. A level at or just beyond an edge is of a localised state, and may lie inside the real gap, above all where HSE06's is too narrow. Another functional's values are for the same charges, from its own valence band, and may lie outside its own gap. They're left out where no such state was obtained in it, or its lowest isn't counted. A state isn't counted if a carrier has over 30% of its weight spread on the far half of the atoms, so shallow, hydrogen-like levels are missing, and such a donor or acceptor shows as charged across the gap. Nor is one in which the host breaks down at an extreme charge, by joining its anions with more holes than the parts bring or by further atoms leaving their sites, though most that have a milder charge's shape do count, as do most pairs with v_O at +2. Such states weren't searched in full. A state's energy is its cell's less the perfect cell's, with its electrons exchanged at the valence band's top and no reservoir for its atoms. Its nearest atoms are in Å from its middle. An atom's moment is the spin in its share of the cell, which can be a neighbour's dangling bond's. A small v is a vacancy.", "notes_with_values_in_HSE06_unless_they_name_another_method": [], "band_gap_eV": {"HSE06": 1.14, "r2SCAN": 0.77}, "binding_energies": {"at_fixed_charge": [{"reaction": "Ga_Si(-1) + Sb_Si(+1) → Ga_Si–Sb_Si(0)", "binding_eV": {"HSE06": 0.64, "r2SCAN": 0.62, "r2SCAN_in_the_large_cell": 0.62}}], "by_fermi_level_in_HSE06": [{"fermi_level": "the valence band's top", "reaction": "Ga_Si(-1) + Sb_Si(+1) → Ga_Si–Sb_Si(0)", "binding_eV": {"HSE06": 0.64}}, {"fermi_level": "mid-gap", "reaction": "Ga_Si(-1) + Sb_Si(+1) → Ga_Si–Sb_Si(0)", "binding_eV": {"HSE06": 0.64}}, {"fermi_level": "the conduction band's bottom", "reaction": "Ga_Si(-1) + Sb_Si(+1) → Ga_Si–Sb_Si(0)", "binding_eV": {"HSE06": 0.64}}], "between_neutral_defects_in_HSE06": {"binding_eV": {"HSE06": 1.78}, "with_their_carriers_in_the_crystal": ["Ga_Si(-1)", "Sb_Si(+1)"]}, "further_apart_in_r2SCAN": {"charge": 0, "about": "Some pairings beyond nearest neighbours, on the nearest pair's kinds of site, each relaxed once at its spin, with no search. A negative energy means that it's bound more strongly.", "pairings": [{"sites_apart_Å": 3.85, "energy_above_the_nearest_pair_eV": {"r2SCAN": 0.31}}, {"sites_apart_Å": 4.52, "energy_above_the_nearest_pair_eV": {"r2SCAN": 0.33}}, {"sites_apart_Å": 5.45, "energy_above_the_nearest_pair_eV": {"r2SCAN": 0.38}}]}}, "stable_charges_in_HSE06": [0], "charge_transition_levels": [], "parts_alone": {"Ga_Si": {"stable_charges_in_HSE06": [-1], "charge_transition_levels": []}, "Sb_Si": {"stable_charges_in_HSE06": [1], "charge_transition_levels": []}}, "states": [{"method": "HSE06, with r²SCAN's change to the finer mesh in its energy", "charge": 0, "stable_for_fermi_levels_eV": [0.0, 1.14], "net_spin_μB": 0, "structure": "One Ga lies on a 4-fold site of Si, with 3 Si at 2.37 Å and 1 Sb at 2.60 Å. One Sb lies on a 4-fold site of Si, with 3 Si at 2.54 Å and 1 Ga at 2.60 Å. Those two atoms are 2.60 Å apart.", "energy_eV": {"HSE06": -8999.023}, "of_which_Kumagai_Oba_correction_eV": 0, "nearest_atoms": ["Ga -0.75 0.75 0.75", "Sb 0.75 -0.75 -0.75", "Si -2.02 2.02 -0.80", "Si 0.80 2.02 2.02", "Si -2.02 -0.80 2.02", "Si 2.23 -2.23 0.69", "Si -0.69 -2.23 -2.23", "Si 2.23 0.69 -2.23"]}], "search": {"charges_tried": [-2, -1, 0, 1, 2], "r2SCAN_relaxations_in_the_small_cell": 181, "r2SCAN_relaxations_in_the_main_cell": 5, "HSE06_relaxations": 1}, "host_crystal": {"lattice": "relaxed in r²SCAN", "primitive_cell_Å": ["0.0000 2.7221 -2.7221", "-2.7221 -2.7221 0.0000", "0.0000 2.7221 2.7221"], "atoms_Å": ["Si -2.0415 0.6805 -2.0416", "Si -0.6805 2.0416 2.0416"], "static_permittivity_in_r2SCAN_xx_yy_zz": [11.7, 11.7, 11.7], "supercells": {"small": {"atoms": 64, "nearest_image_Å": 10.9}, "main": {"atoms": 216, "nearest_image_Å": 16.3, "matrix": [[-3, -6, -3], [-3, 0, 3], [-3, 0, -3]], "k_point": [0.23, -0.23, -0.25]}, "large": {"atoms": 512, "nearest_image_Å": 21.8}}}, "run_times": ["search of many r²SCAN relaxations, four at a time, in the small cell, 9 runs (64 atoms): 237 to 821 s each on 16 vCPUs (AMD EPYC).", "r²SCAN relaxation, in the main cell, 9 runs: 69 to 185 s each on 8 vCPUs (AMD EPYC).", "HSE06 band edges, in the primitive cell (2 atoms): 7 s on 32 vCPUs (AMD EPYC).", "r²SCAN band edges, in the primitive cell, 2 runs (2 atoms): 6 to 14 s each on 32 vCPUs (AMD EPYC).", "HSE06 relaxation, in the main cell, 2 runs: 7 to 9 s each on one H100.", "r²SCAN single point, in the main cell on 2×2×2 k-points, 6 runs: 87 to 135 s each on 16 vCPUs (AMD EPYC).", "r²SCAN single point, in the main cell: 62 s on 8 vCPUs (AMD EPYC).", "r²SCAN relaxation, in the large cell: 113 s on 32 vCPUs (AMD EPYC).", "r²SCAN relaxation, in the large cell: 9 s on one H100."]}